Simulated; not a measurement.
{"formula": "CdZnAsBr", "space_group": "R3m", "property": "orbital make-up of the electronic states", "method": {"name": "r²SCAN+rVV10, with Löwdin's projections of the states", "program": "our DFT code", "known_error": "In our tests on 61 crystals, our DFT code and VASP agreed within 0.05 eV on a centre and 1 point on a share nine times in ten, but another choice of orbitals often changes a share by 10 to 60% of itself, and typically moves a centre by 0.1 eV, or by 0.3 for an early metal's d and 0.7 for a metal's p."}, "notes": ["Our DFT code projects the states on free atoms' orbitals, made orthogonal by Löwdin's method, and our own script averages over energy, so counts and shares are approximate.", "A shell's centre is the mean energy of the middle 80% of its filled states, over all its element's atoms, and its marks are the means around their 10% and 90% points. Its count includes its share of the bonds, so a formally empty shell has one too.", "In our tests against measurement (in arXiv:1505.05245 and arXiv:2007.11150), r²SCAN put the d states of Zn and Cd 1.6 to 3.2 eV too high.", "Energies are from the Fermi level, and states are counted down to −17 eV. A shell may have gaps between its marks, so its centre is a mean and needn't be a level. Weight in a distant band can pull a mark far out, and the centre too.", "Densities of states are of both spins, and are converged to about 5%, except beside narrow peaks and in dips. Those at the Fermi level are averaged over about 0.1 eV, so beside a steep edge they take in its tail.", "The rest of the states lies in shells that aren't named, such as most elements' outer s, or in no orbital, as between the atoms. Most metals' empty p shells aren't projected on, so their neighbours' counts and shares take in part of that weight.", "These states are calculated without spin–orbit coupling, which would split Br 4p."], "caution": "The crystal's structure or ground state is in some doubt; see the notes after the results.", "values": {"filled_shells": {"Cd 4d": {"electrons_per_atom": 10.0, "centre_eV": -9.63, "lower_mark_eV": -9.9, "upper_mark_eV": -9.4}, "Zn 3d": {"electrons_per_atom": 10.0, "centre_eV": -7.07, "lower_mark_eV": -7.2, "upper_mark_eV": -6.7}, "As 4s": {"electrons_per_atom": 1.8, "centre_eV": -10.89, "lower_mark_eV": -11.8, "upper_mark_eV": -5.9}, "As 4p": {"electrons_per_atom": 4.5, "centre_eV": -2.58, "lower_mark_eV": -5.7, "upper_mark_eV": -1.0}, "Br 4p": {"electrons_per_atom": 5.6, "centre_eV": -4.76, "lower_mark_eV": -6.2, "upper_mark_eV": -3.4}}, "states_at_the_fermi_level_per_eV_per_atom": 0.015, "mean_states_per_eV_per_atom_in_ranges_from_the_fermi_level": {"−1.5 to 0 eV": 0.17, "−0.3 to 0 eV": 0.09, "0 to 0.3 eV": 0.009, "0 to 1.5 eV": 0.083}, "shares_at_the_fermi_level_percent": {"As 4p": 84, "Zn 3d": 6, "Br 4p": 1, "the rest": 9}, "states_at_the_fermi_level_per_eV_per_atom_of_its_element": {"Cd 4d": 0.0, "Zn 3d": 0.003, "As 4s": 0.0, "As 4p": 0.05, "Br 4p": 0.0}}, "structure": {"cell": {"a": 4.151, "c": 21.685}, "sites": [["Cd", "3a", 0, 0, 0], ["Zn", "3a", 0, 0, 0.4533], ["As", "3a", 0, 0, 0.1165], ["Br", "3a", 0, 0, 0.5996]], "relaxed_in": "r²SCAN+rVV10", "starting_structure": "a calculated one from the Alexandria database"}, "ground_state": {"method": "r²SCAN+rVV10", "program": "our DFT code", "energy_above_hull_meV_per_atom": 61, "magnetic_order": "none"}, "notes_on_the_results": {"notes": ["Within 1.5 eV of the Fermi level the density of states, per eV and atom and averaged over about 0.1 eV, is highest (0.38) at the lower end of that range. Within 1.5 eV of the Fermi level it is lowest (0.009) at +0.10 eV.", "The remaining notes are on the crystal's structure and ground state.", "The crystal's strongest bonds, judged by their lengths, formed layers before its relaxation, and now form a three-dimensional network.", "The ground state's bands, in r²SCAN+rVV10, touch or overlap only slightly, and that functional can close a real gap."]}, "run_times": {"this_property": ["Our DFT code, r²SCAN+rVV10 single point with density of states (4 atoms, 10×10×10 k-mesh, 19×19×19 k-mesh for the density of states): 29 s on 16 vCPUs (Intel Xeon)."]}}